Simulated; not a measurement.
{"formula": "SrFe2F6", "space_group": "C2/m", "property": "orbital make-up of the electronic states", "method": {"name": "r²SCAN+U (U = 2.5 eV on Fe), with Löwdin's projections of the states", "program": "our DFT code", "known_error": "In our tests on eleven compounds of Cr to Ni, VASP's U, which acts on other orbitals than our DFT code's, gave the d states 1 to 9 points more of the valence edge, in one made the lowest empty state another band's, and moved the d states' centre up by up to 0.4 eV and the anion's p down by up to 0.6 in the five where those were compared, while another choice of orbitals often changes a share by 10 to 60% of itself."}, "notes": ["Our DFT code projects the states on free atoms' orbitals, made orthogonal by Löwdin's method, and our own script averages over energy, so counts and shares are approximate.", "A shell's centre is the mean energy of the middle 80% of its filled states, over all its element's atoms, and its marks are the means around their 10% and 90% points. Its count includes its share of the bonds, so a formally empty shell has one too.", "What a shell has below the lowest energy that is counted, as in the 2s bands of N, O and F, is left out, so its count can be short.", "Energies are from the valence-band top, and states are counted down to −12 eV. A shell may have gaps between its marks, so its centre is a mean and needn't be a level. Weight in a distant band can pull a mark far out, and the centre too.", "The U lowers the filled states of the shell that it acts on and raises the empty ones, so these figures depend on its size.", "The shares of the highest filled and the lowest empty state are means over any states that are degenerate with them. Those within 0.3 eV can differ, since a flatter band nearby can outweigh that state.", "The empty d shell of Sr is projected on for the shares, and not for the counts.", "The d shell of Sr is wide enough to take in part of the neighbours' states, so its weight in the filled states can be too high.", "The remaining notes are on the crystal's structure and ground state.", "In our tests on five chlorides and bromides, the gap in r²SCAN with a U was up to 1.5 eV too narrow. We have tested no fluoride, whose gap may be several eV too narrow.", "r²SCAN+U can choose the wrong magnetic order, or give one to a crystal that really has none."], "caution": "Some of these results are doubtful; see the notes after them.", "structure": {"cell": {"a": 5.323, "b": 9.628, "c": 5.188, "beta": 91.04}, "sites": [["Sr", "2a", 0, 0, 0], ["Fe", "4h", 0, 0.3367, 0.5], ["F", "4i", 0.3623, 0, 0.7228], ["F", "8j", 0.1837, 0.1773, 0.2852]], "relaxed_in": "r²SCAN+U (U = 2.5 eV on Fe)", "starting_structure": "a calculated one from the Open Quantum Materials Database"}, "values": {"filled_shells": {"Fe 3d": {"electrons_per_atom": 6.1, "centre_eV": -3.42, "lower_mark_eV": -6.7, "upper_mark_eV": -0.4}, "F 2p": {"electrons_per_atom": 5.8, "centre_eV": -5.35, "lower_mark_eV": -6.7, "upper_mark_eV": -3.8}}, "shares_within_0.3_eV_of_the_valence_band_top_percent": {"Fe 3d": 94, "F 2p": 5}, "shares_within_0.3_eV_of_the_conduction_band_bottom_percent": {"F 2p": 3, "the rest": 97}, "shares_of_the_highest_filled_state_percent": {"Fe 3d": 97, "F 2p": 3}, "shares_of_the_lowest_empty_state_percent": {"F 2p": 2, "the rest": 98}, "other_spins_edge_below_the_valence_band_top_eV": 1.8, "other_spins_edge_above_the_conduction_band_bottom_eV": 0.38, "top_and_bottom_have_opposite_spins": true}, "ground_state": {"method": "r²SCAN+U", "program": "our DFT code", "energy_above_hull_meV_per_atom": 41, "magnetic_order": "ferromagnetic", "kind_of_order_is_decided_in_this_method": false}, "notes_on_the_results": {"notes": ["The rest of the states lies in shells that aren't named, such as most elements' outer s, or in no orbital, as between the atoms. At the conduction-band bottom it is so large that the named shells are a poor description. Most metals' empty p shells aren't projected on, so their neighbours' counts and shares take in part of that weight.", "The remaining notes are on the crystal's structure and ground state.", "The magnetic order is undecided, since the lowest states are too close to rank with confidence.", "The gap depends on the order: in r²SCAN+U and on the same k-points, another state, with opposed spins and no net moment, has a gap that is 0.17 eV wider.", "The electrons with a U may settle in several states, and this is the lowest that a search found in this cell."]}, "run_times": {"this_property": ["Our DFT code, r²SCAN+U single point with density of states, 2 runs (9 atoms, 180 k-points, 1,584-point k-mesh for the density of states, spin-polarised): 51 to 65 s each on 16 vCPUs (Intel Xeon).", "Of these, the runs added for the analysis of the shells (methods run: r²SCAN+U) used 14 vCPU-minutes.", "Of these, the runs added for the analysis of the band edges (methods run: r²SCAN+U) used 17 vCPU-minutes.", "A calculation may also rest on runs that weren't added for it."]}}